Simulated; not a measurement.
{"formula": "NiOBr", "space_group": "P4/nmm", "property": "magnetic ground state among collinear orders", "method": {"name": "r²SCAN+U+rVV10 (U = 2.4 eV on Ni)", "program": "dft", "known_error": "On oxides and halides with a U in our tests, it told rightly whether a magnet has a net moment or is an antiferromagnet in 158 of 184, missed measured ordered moments by 0.3 μB on average, and gave an order to 10 of 11 that really have none. Its competing phases and elements may have used any of our builds. Put on one zero, their energies agreed within 0.13 meV per atom in nine of ten, but about one magnetic run in fifty ended in another state."}, "notes": ["The moments are spins alone, and a site's is that within a sphere whose radius is about 0.4 of its atom's shortest bond."], "caution": "Some of these results are doubtful; see the notes after them.", "structure": {"origin_choice": 2, "cell": {"a": 2.883, "c": 10.805}, "sites": [["Ni", "2c", 0.25, 0.25, 0.1012], ["O", "2c", 0.25, 0.25, 0.9102], ["Br", "2c", 0.25, 0.25, 0.3457]], "relaxed_in": "r²SCAN+U+rVV10 (U = 2.4 eV on Ni)", "starting_structure": "a calculated one from the Alexandria database"}, "values": {"magnetic_order": "antiferromagnetic", "kind_of_order_is_decided_in_this_method": false, "net_moment_μB_per_formula_unit": 0.0, "site_moments_μB": {"Ni": [1.6, -1.6], "O": [0.11, -0.11], "Br": [0.05, -0.05]}, "list_of_orders": [{"order": "the ground state's order (spins opposed in none of the Ni–Ni pairs at 2.84 Å, none at 3.00 Å, none at 4.08 Å and all at 8.83 Å)", "energy_meV_per_magnetic_atom": -0.5}, {"order": "parallel spins", "energy_meV_per_magnetic_atom": 0}, {"order": "spins opposed in all of the Ni–Ni pairs at 2.84 Å, half at 3.00 Å, none at 4.08 Å and half at 8.83 Å", "energy_meV_per_magnetic_atom": 2.8}, {"order": "spins opposed in none of the Ni–Ni pairs at 2.84 Å, all at 3.00 Å, none at 4.08 Å and all at 8.83 Å", "energy_meV_per_magnetic_atom": 7.5}, {"order": "spins opposed in all of the Ni–Ni pairs at 2.84 Å, half at 3.00 Å, all at 4.08 Å and half at 8.83 Å", "energy_meV_per_magnetic_atom": 47}]}, "ground_state": {"method": "r²SCAN+U+rVV10", "program": "dft", "energy_above_hull_meV_per_atom": 165}, "notes_on_the_results": {"notes": ["By their coarse meshes of k-points, the list's energies can be several meV off.", "The crystal's relaxation began in space group P2_1/m with 6 atoms in the primitive cell, and ended within 0.03 Å of the higher symmetry of space group P4/nmm.", "The magnetic order is undecided, since the lowest states are too close to rank with confidence. One of them has a net moment of 1.8 μB per formula unit, and the values are for another. Spins are parallel out to 8.69 Å, and opposed in all of the Ni–Ni pairs at 8.86 Å and in none at 9.12 Å. The spins form (001) layers 2.2 to 8.6 Å apart, two up and two down. The pairs that O bridges at over 140° are Ni–O–Ni at 4.08 Å (173°), all parallel.", "This is the lowest state found from ten collinear starts. The list's distances and energies, per Ni, are from rougher runs with fewer k-points, on the structure relaxed from parallel spins. With the two compared states relaxed and with the full k-points, this state lies 0.6 meV per Ni below parallel spins. The list leaves out further states, from +8.0 up.", "The electrons with a U may settle in several states, and this is the lowest that a search found in this cell.", "The crystal comes out as a metal with its U, which suits insulators: a U favours moments, and an order of charges or orbitals that would open a gap can be missed."]}}